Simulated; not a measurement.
{"formula": "ZnCr2O4", "space_group": "Fd-3m", "property": "the elastic constants, and the bulk, shear and Young's moduli", "method": {"name": "small strains, starting from the crystal as relaxed in BEEF-vdW", "program": "VASP 6.6.1", "run_in": "BEEF-vdW", "as_run": ["VASP strained the relaxed crystal, in BEEF-vdW."], "in_general": "The cell is strained slightly along each independent direction, its atoms are relaxed, and the elastic constants are read from the stresses, in the ground state's own method and magnetic order. The moduli are Hill's means for a dense polycrystal at 0 K. They say how a perfect crystal gives at first, and nothing of when it yields or breaks. Our DFT code, VASP or ABINIT gives the forces and stresses, and our own scripts fit the constants to them. Outside our DFT code they also relax the atoms, and they correct VASP's stress for its cutoff."}, "notes": ["VASP strained the relaxed crystal, in BEEF-vdW."], "values": {"bulk_modulus_in_GPa": 168, "shear_modulus_in_GPa": 68, "Young's_modulus_in_GPa": 181}, "structure": {"origin_choice": 2, "cell": {"a": 8.431}, "sites": [["Zn", "8a", 0.125, 0.125, 0.125], ["Cr", "16d", 0.5, 0.5, 0.5], ["O", "32e", 0.2616, 0.2616, 0.2616]], "relaxed_in": "BEEF-vdW", "starting_structure": "a measured one from the Crystallography Open Database"}, "notes_on_the_results": {"notes": ["Elastic constants in GPa (atoms relaxed under strains of about 1%, averaged over magnetic domains): C₁₁ = 242, C₁₂ = 131, C₄₄ = 78.9.", "A polycrystal, by Hill's mean: bulk modulus 168 GPa, shear modulus 68.4 GPa, Young's modulus 181 GPa, Poisson's ratio 0.32."]}, "run_times": {"this_calculation": ["The learned potential PET-OMat, finite-difference Hessian to precondition DFT's relaxation, 5 runs (28 atoms): 12 to 15 s each on 4 vCPUs (AMD EPYC), summing to 69 s.", "VASP, BEEF-vdW relaxation in a fixed cell for the elastic constants, 5 runs (28 atoms, 64 k-points, spin-polarised): from 6.2 min (2 steps) to 28 min (3 steps) on 32 vCPUs, summing to 88 min.", "Together these used 47 vCPU-hours."]}}